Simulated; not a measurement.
{"property": "migration barrier of a dopant or an impurity", "host": "ZnTe", "host_structure": "zinc-blende", "guest": "Mo", "defect": "interstitial Mo", "charge": 0, "unpaired_electrons": 0, "choice_of_charge": "A rough first look in r²SCAN tried the charges +4, +3, +2, +1 and 0, and set aside +4, for which it had no lowest form that held its carriers. This one was taken as the lowest of the rest over part of the gap. It needn't be the stable one at a given Fermi level.", "definition": "The highest point of the lowest path that was found on which the guest can travel without end in at least one direction, counted from the defect's lowest form (a form is a relaxed local minimum), at a fixed charge and spin. As for diffusion in equilibrium, the path needn't pass through that form, though a guest that starts there has to get out of it first. The guest may take a host atom's site while that atom stays beside it (within 3.3 Å for the lowest form, unless the path has a lower one, and about 4.7 Å on the way, or 0.3 Å more in the larger cell). It leaves out the energy to form the defect, and any trapping at others.", "method": "Plane-wave PAW DFT in our DFT code, on the host's r²SCAN lattice, with the supercell fixed and all atoms free. Forms were relaxed from many starts and joined by climbing-image elastic bands, in r²SCAN at 420 eV, in 64 sites with 2×2×2 k-points. The search then went on from its low forms and hops in 128 sites with one mean-value k-point. In all it took 270 relaxations and 159 bands in r²SCAN. r²SCAN's barrier is from single points on the deciding structures, at 520 eV with 2×2×2 k-points. HSE06's adds to each of those the change from r²SCAN to HSE06 in the 64-site cell, where both relaxed the forms and the bands. HSE06 had no search of its own. The barrier has no spin polarisation. Single points at 420 eV, with the searches' k-points, then tested the lowest form and the highest saddle against r²SCAN's triplet and, if that lay under 2.5 eV above, against a start with opposite spins. Warnings about magnetism can come from those. There is no zero-point, thermal, spin–orbit or added dispersion term.", "known_errors": "Against measured barriers of interstitials, r²SCAN missed 13 in covalent semiconductors, mostly silicon, by 0.11 eV on average (at worst 0.75 too low); 5 of H, Li and He in TiO₂, SnO₂ and In₂O₃ by 0.42 eV on average (at worst 1.15 too low); and 10 loosely measured ones, most in nitrides, by 0.43 eV on average (at worst 1.15 too low). HSE06 did about as well. None was of a halogen or in HfO₂, ZrO₂ or Al₂O₃, and a measured barrier can include trapping or be along a harder direction. The search can miss a lower form or path. A second one, with other random starts and twice the effort, moved 3 of 97 barriers by over 0.1 eV. VASP, on the same structures, came within 0.02 eV of 18 r²SCAN barriers of closed-shell defects in hosts with a gap, on average, and 0.11 at worst.", "doubts": ["Some of these results are doubtful; see the notes after them."], "migration_barrier_eV": {"r2SCAN": 1.97, "HSE06": 2.03}, "r2SCAN_barrier_is_for_travel": "in all three dimensions", "directions": {"about": "These are r²SCAN's as relaxed, and those by extent count from form A. Directions and planes are in the conventional cell, and stand for their equivalents, which together may span more dimensions than one path does. All but the lowest had a lighter search, and so are upper bounds.", "r2SCAN_barriers_by_extent_of_travel_eV": {"in all three dimensions": 1.94}}, "path": {"about": "Structures and energies here are r²SCAN's as relaxed, before the final single points, and energies count from form A. A letter stands for all of a form's copies by symmetry, and a hop may be taken either way. Up to five of the lowest forms are listed, with those on the path. Other atoms than those named may lie well off their sites.", "forms": {"A": {"r2SCAN_energy_eV": 0.0, "is": "Mo between the sites. Nearest to the guest are 4 Zn at 2.68 to 2.70 Å and 6 Te at 3.07 to 3.08 Å."}, "B": {"r2SCAN_energy_eV": 0.55, "is": "Mo on a site of Zn, with a displaced Zn atom 2.5 Å from it. Nearest to the guest are 1 Zn at 2.51 Å and 4 Te at 2.68 to 2.72 Å."}, "C": {"r2SCAN_energy_eV": 0.91, "is": "Mo on a site of Zn, with a displaced Zn atom 2.5 Å from it. Nearest to the guest are 1 Zn at 2.48 Å, 4 Te at 2.73 to 2.75 Å and 1 Zn at 2.91 Å."}, "D": {"r2SCAN_energy_eV": 1.2, "is": "Mo between the sites, with a displaced Zn atom 2.5 Å from it. Nearest to the guest are 3 Zn at 2.54 to 2.66 Å, 6 Te at 2.98 to 3.05 Å and 1 Zn at 3.04 Å."}, "E": {"r2SCAN_energy_eV": 1.22, "is": "Mo between the sites. Nearest to the guest are 3 Zn at 2.41 to 2.60 Å and 3 Te at 2.66 to 2.72 Å."}, "F": {"r2SCAN_energy_eV": 1.26, "is": "Mo between the sites. Nearest to the guest are 1 Te at 2.54 Å, 3 Zn at 2.59 to 2.61 Å and 3 Te at 2.94 to 2.98 Å."}}, "hops": [{"hop": 1, "between": ["F", "A"], "largest_moves": "Mo by 2.5 Å", "r2SCAN_energies_along_it_eV": [1.26, 1.35, 1.53, 1.74, 1.87, 1.89, 1.94, 1.65, 1.01, 0.18, 0.0], "is_the_highest": true, "its_moments_or_occupations_change_on_the_way": true}], "a_sequence_of_hops_that_repeats": [1, 1], "at_the_highest_saddle": "Nearest to the guest are 1 Zn at 2.42 Å, 3 Te at 2.65 to 2.86 Å and 2 Zn at 2.87 to 2.89 Å."}, "other_spins_with_energies_over_this_lowest_form": [{"unpaired_electrons": 4, "lowest_form_eV": {"r2SCAN": 0.05, "HSE06": 0.0}, "top_of_its_path_eV": {"r2SCAN": 0.58, "HSE06": 0.59}}, {"unpaired_electrons": 2, "lowest_form_eV": {"r2SCAN_in_the_smaller_cell": 0.5}, "top_of_its_path_eV": {"r2SCAN_in_the_smaller_cell": 1.16}}], "r2SCAN_as_relaxed_by_sites_in_the_supercell_eV": {"64": 1.98, "128": 1.94, "64, for the larger cell's form and saddle": 1.98}, "structures": {"about": "The cells are the host's r²SCAN ones. The atoms are those within 4.5 Å of the guest, in Å from it, as r²SCAN relaxed them. The saddle needn't lie beside the lowest form.", "space_group": "F-43m (216)", "conventional_cell_ang": [[6.114, 0.0, 0.0], [0.0, 6.114, 0.0], [0.0, 0.0, 6.114]], "supercell_ang": [[0.0, 12.227, 12.227], [12.227, 0.0, 12.227], [12.227, 12.227, 0.0]], "lowest_form": ["Mo 0.00 0.00 0.00", "Zn 1.54 -1.55 1.55", "Zn 1.55 1.54 -1.54", "Zn -1.56 -1.56 -1.56", "Zn -1.56 1.56 1.56", "Te 0.00 3.07 0.01", "Te 3.07 0.00 0.00", "Te 0.00 -0.01 -3.08", "Te 0.00 0.01 3.08", "Te 0.00 -3.08 -0.01", "Te -3.08 0.00 0.00"], "highest_saddle": ["Mo 0.00 0.00 0.00", "Zn 1.06 1.04 -1.91", "Te -1.28 2.30 -0.33", "Te 2.32 -1.27 -0.34", "Te -1.00 -1.00 2.48", "Zn 0.43 -2.70 0.89", "Zn -2.71 0.42 0.90", "Te -0.95 -0.96 -3.17", "Te 1.95 1.93 2.46", "Zn 0.45 3.66 1.08", "Zn 3.69 0.44 1.09", "Zn 0.48 0.47 4.12", "Zn -2.60 -2.62 -2.00", "Te -4.24 -1.14 -0.52", "Te -1.12 -4.25 -0.52"]}, "notes_on_the_results": {"doubts": ["The search reached its limit of time before it had tried every likely hop, so a lower path is likelier than usual.", "At the highest saddle the closed shell isn't the lowest electronic state. With opposite spins free to part, and no net moment, a single point is lower in r²SCAN by 0.35 eV; in HSE06, on r²SCAN's structure in the smaller cell, by 0.30 eV; in HSE06, at its own highest saddle in the smaller cell, by 0.30 eV. In r²SCAN a state with two unpaired electrons is 0.47 eV lower than the closed shell. The barrier as calculated is the closed shell's, and so may be too high.", "If the spin changes on the way, to 4 unpaired electrons, the barrier in r²SCAN could be as low as 0.58 eV. The crossing between the spins wasn't calculated.", "If the spin changes on the way, to 4 unpaired electrons, the barrier in HSE06 could be as low as 0.59 eV. The crossing between the spins wasn't calculated.", "If the spin changes on the way, to 2 unpaired electrons, the barrier in r²SCAN in the smaller cell could be as low as 1.16 eV. The crossing between the spins wasn't calculated."]}, "warnings_in_any_run_including_those_set_aside": {"cutoff_below_recommended": "The cutoff of 420 eV is below the recommended 500 eV.", "changed_orbitals": "An atom's p, d or f electrons moved to other orbitals or atoms between two SCF runs.", "neb_electronic_states": "The barrier may be based on energies from two different electronic states.", "neb_end_point": "The last end point has a residual force of 0.061 eV/Å, so the barrier from this end point is underestimated.", "barrier_in_doubt": "The path is highest at an end point, so it has no barrier, to the accuracy of force_tolerance.", "unstable_start": "The SCF energy dropped by 0.386 eV from the starting state, which is more than expected.", "band_order_not_read": "Two electronic states cross at the path's highest point.", "lost_moment": "An atom or the cell lost its initial magnetic moment."}, "run_times": ["a first look at one charge, with several r²SCAN relaxations side by side, in our DFT code (65 atoms): 1,936 s on 16 vCPUs (AMD EPYC).", "a stretch of the search, which is many r²SCAN relaxations and elastic bands, in our DFT code, 15 runs (65 to 129 atoms): 1,347 to 7,939 s each on 16 vCPUs (AMD EPYC, Intel Xeon).", "r²SCAN single point, in our DFT code, 12 runs (65 atoms): 40 to 566 s each on 16 vCPUs (AMD EPYC).", "a stretch of the search, which is many r²SCAN relaxations and elastic bands, in our DFT code, 14 runs (65 to 129 atoms): 1,230 to 7,218 s each on 32 vCPUs (AMD EPYC).", "r²SCAN single point, at the higher cutoff and on the finer mesh, in our DFT code, 11 runs (129 atoms): 235 to 585 s each on 16 vCPUs (AMD EPYC).", "relaxations in r²SCAN and then in HSE06, in our DFT code, 2 runs (65 atoms): 493 to 1,031 s each on 16 vCPUs (AMD EPYC).", "elastic bands in r²SCAN and then in HSE06, with their ends' relaxations, in our DFT code, 13 runs (65 atoms): 1,645 to 6,906 s each on 32 vCPUs (AMD EPYC, Intel Xeon).", "HSE06 single point, in our DFT code, 2 runs (65 atoms): 373 to 902 s each on 16 vCPUs (AMD EPYC).", "r²SCAN single points that test a closed shell against spin-polarised states, in our DFT code (129 atoms): 757 s on 16 vCPUs (AMD EPYC).", "r²SCAN and HSE06 single points that test a closed shell against spin-polarised states, in our DFT code, 2 runs (65 atoms): 1,880 to 2,386 s each on 16 vCPUs (AMD EPYC).", "r²SCAN and HSE06 single points that test a closed shell against spin-polarised states, in our DFT code, 2 runs (65 atoms): 1,900 to 1,989 s each on 32 vCPUs (AMD EPYC)."]}